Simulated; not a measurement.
{"formula": "Sr2O(CN2)", "space_group": "R-3m", "property": "Bader charges", "method": {"name": "r²SCAN, with Bader's analysis of the density", "program": "our DFT code", "known_error": "In our tests on over 100 crystals, our DFT code's and VASP's mean charges of an element differed by 0.01 e in the median, and by about 0.3 e at most, in perchlorates, where our DFT code's match a calculation with all the electrons."}, "notes": ["A Bader charge is not an oxidation state: in a salt it's usually smaller, and in an alloy it also counts how the atoms share the space.", "Our own script averages the atoms' charges, and gives any maximum of the density on a bond between two like atoms of a non-metal or metalloid to those atoms.", "The remaining notes are on the crystal's structure and ground state.", "The gap in r²SCAN is typically 20 to 30% too narrow, by our tests."], "values": {"mean_charges_e": {"Sr": 1.58, "C": 1.74, "O": -1.54, "N": -1.68}, "mean_basin_volumes_Å3": {"Sr": 17.6, "C": 7.9, "O": 18.7, "N": 19.8}}, "structure": {"cell": {"a": 3.806, "c": 24.217}, "sites": [["Sr", "6c", 0, 0, 0.2268], ["C", "3a", 0, 0, 0], ["O", "3b", 0, 0, 0.5], ["N", "6c", 0, 0, 0.0507]], "relaxed_in": "r²SCAN", "starting_structure": "a calculated one, made by putting other elements into a structure from the Materials Project or the Crystallography Open Database and relaxing it with the learned potential PET-OMat"}, "ground_state": {"method": "r²SCAN", "program": "our DFT code", "energy_above_hull_meV_per_atom": 27, "magnetic_order": "none"}, "run_times": {"this_property": ["Our DFT code, r²SCAN single point with Bader charges (6 atoms, 400 k-points): 8 s on 4 vCPUs (AMD EPYC)."]}}